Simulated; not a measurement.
{"formula": "Zr6RhTe2", "space_group": "P-62m", "property": "plasma frequency and Fermi velocity", "method": {"name": "r²SCAN", "program": "The DFT code and BoltzTraP2 26.3.1", "known_error": "In our tests on 28 metals, its plasma frequencies missed the measured ones by 13% in the median and were mostly too high, most of all in the magnets Fe and FeSn, at 1.7 and 2.6 times the measured."}, "notes": ["BoltzTraP2 interpolated the bands from 120 irreducible k-points. The sums over the Fermi surface are at 300 K, without spin–orbit coupling. The plasma frequency is Drude's, unscreened. All electrons are taken to have one mean free path λ, which isn't calculated. Correlations that make electrons heavier are left out."], "values": {"plasma_frequency_eV": 3.18, "rms_fermi_velocity_1e5_m_per_s": 3.7, "resistivity_times_mean_free_path_1e-16_ohm_m2": 18.8, "lowest_plasma_frequency_eV": 1.77, "highest_plasma_frequency_eV": 4.9, "resistivity_times_mean_free_path_along_best_axis_1e-16_ohm_m2": 8.05, "resistivity_times_mean_free_path_along_worst_axis_1e-16_ohm_m2": 56.7}, "structure": {"cell": {"a": 7.829, "c": 3.682}, "sites": [["Zr", "3f", 0.4083, 0, 0], ["Zr", "3g", 0.7538, 0, 0.5], ["Rh", "1a", 0, 0, 0], ["Te", "2d", "1/3", "2/3", 0.5]], "relaxed_in": "r²SCAN", "starting_structure": "a calculated one, made by putting other elements into a structure from the Materials Project or the Crystallography Open Database and relaxing it with the learned potential PET-OMat"}, "ground_state": {"method": "r²SCAN", "program": "dft", "energy_above_hull_meV_per_atom": 0, "magnetic_order": "none"}, "notes_on_the_results": {"notes": ["The plasma frequency is 1.77 eV in the ab plane and 4.90 along c, with a root mean square of 3.18. On their own k-mesh, these sums have 0.61 states per eV and atom at the Fermi level.", "The resistivity times λ is 56.7 × 10⁻¹⁶ Ω m² in the ab plane and 8.05 along c, with a harmonic mean of 18.8."]}, "run_times": {"this_property": ["r²SCAN single point with band energies (9 atoms, 275 k-points, bands at 49 k-points): 49 s on 4 vCPUs (Intel Xeon).", "r²SCAN single point with band energies, 2 runs (9 atoms, 275 k-points): 12 s (bands at 120 k-points) and 19 s (bands at 320 k-points) on 16 vCPUs (AMD EPYC).", "BoltzTraP2, band interpolation and Boltzmann transport, 2 runs (9 atoms, 9 bands): 3 s (120 irreducible k-points) and 4 s (49 irreducible k-points) on 4 vCPUs (Intel Xeon).", "Together these used 12 vCPU-minutes."]}}